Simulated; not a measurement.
{"material": "amorphous Hf₈₈Te₁₂ oxide", "nominal_atomic_percent": {"Hf": 29.33, "O": 66.67, "Te": 4.0}, "how_its_cells_were_made": "The learned potential PET-MAD-S 1.6 cooled 6 melts of about 99 atoms (starting temperature 4100 to 4500 K) at 89 to 99 K/ps, with its pressure corrected to DFT's, to 45% of their starting temperature, and then to 300 K in a few ps. VASP, in r²SCAN+rVV10 without spin, then relaxed each glass's atoms and volume at 0 K. Springs kept the hot anions from pairing. So fast a quench leaves more disorder than a real glass has, and the composition may really crystallise or unmix.", "cell": "Number 6 of 6. One cell's values scatter about the glass's.", "atoms_in_the_cell": {"Hf": 29, "O": 66, "Te": 4}, "structure": {"method": "A learned potential's quench, last relaxed in r²SCAN+rVV10 by our DFT code.", "cubic_cell_side_angstrom": 10.893, "positions_angstrom": {"Hf": [[10.2, 2.23, 2.46], [2.58, 2.19, 1.06], [7.74, 5.34, 1.18], [1.84, 10.63, 3.43], [6.9, 0.23, 3.83], [10.85, 6.36, 10.32], [8.48, 0.95, 7.82], [8.8, 2.72, 10.48], [2.8, 9.59, 9.32], [7.88, 8.77, 2.07], [9.94, 5.15, 5.45], [4.64, 5.31, 1.93], [10.86, 10.47, 0.47], [2.2, 6.83, 7.49], [10.35, 7.99, 4.87], [1.02, 2.55, 5.63], [1.1, 4.97, 2.94], [9.75, 0.02, 4.9], [6.85, 2.91, 5.68], [10.74, 9.6, 7.92], [5.09, 0.07, 7.07], [3.71, 5.32, 5.22], [5.04, 7.59, 10.35], [3.3, 2.1, 8.8], [0.47, 3.59, 8.72], [6.91, 5.94, 4.33], [4.6, 8.41, 4.7], [8.44, 8.43, 9.83], [7.19, 8.45, 6.5]], "O": [[3.38, 1.06, 2.7], [6.8, 10.44, 2.04], [2.09, 4.02, 4.89], [8.89, 6.66, 0.02], [3.49, 7.72, 8.88], [6.02, 6.94, 5.83], [6.65, 9.11, 4.39], [6.19, 2.09, 3.85], [10.64, 3.83, 6.77], [9.17, 9.3, 3.66], [5.54, 4.46, 5.21], [3.13, 7.24, 5.59], [6.48, 4.67, 2.64], [1.85, 2.57, 7.48], [10.09, 4.39, 10.1], [8.12, 4.37, 5.07], [7.53, 1.15, 9.88], [9.34, 9.18, 6.34], [7.43, 7.79, 8.3], [8.91, 3.61, 1.51], [10.73, 6.29, 3.83], [0.94, 10.49, 9.62], [9.32, 9.25, 0.79], [5.08, 6.75, 3.52], [3.94, 3.51, 1.48], [2.51, 1.1, 5.17], [1.01, 0.87, 1.73], [0.98, 9.4, 1.95], [5.99, 6.13, 0.62], [3.25, 0.17, 7.95], [9.2, 10.23, 9.1], [1.04, 3.31, 1.87], [1.83, 2.79, 10.07], [6.81, 8.52, 0.21], [1.66, 8.87, 7.69], [10.24, 7.87, 8.98], [3.25, 5.17, 7.1], [10.37, 0.59, 6.83], [4.96, 0.13, 4.83], [5.33, 1.39, 8.79], [3.5, 0.91, 10.54], [0.27, 1.26, 4.15], [1.28, 8.03, 10.63], [7.64, 2.73, 7.49], [8.59, 6.87, 5.37], [0.3, 6.75, 6.32], [7.16, 4.08, 10.28], [3.61, 6.51, 0.56], [9.76, 1.29, 0.65], [4.38, 3.73, 9.45], [8.82, 1.0, 3.28], [0.61, 9.65, 4.83], [2.98, 5.51, 3.17], [10.57, 3.73, 4.08], [1.11, 5.59, 8.8], [8.0, 0.98, 5.61], [7.01, 10.44, 7.41], [0.78, 6.01, 1.24], [5.52, 6.19, 9.0], [3.25, 9.28, 3.56], [9.9, 2.15, 8.92], [3.54, 9.04, 0.4], [7.91, 6.81, 2.65], [5.05, 9.06, 6.57], [5.0, 2.09, 6.38], [5.13, 9.77, 9.42]], "Te": [[2.29, 7.85, 1.36], [5.95, 4.44, 8.75], [5.69, 0.46, 10.41], [4.13, 1.89, 4.38]]}}, "density": {"method": "The volume that VASP's r²SCAN+rVV10 gave after the learned potential's quench.", "known_error": "It was 4% from the measured density (root mean square) in 45 oxide glasses and dense films.", "g_per_cm3": 8.66}, "thermal_conductivity": {"method": "Calculated by the harmonic theory of Allen and Feldman, in r²SCAN+rVV10 without spin, by our plane-wave PAW DFT code. That relaxed the cell's atoms again at its volume, to 0.003 eV/Å, and found its force constants by perturbation theory, at 500 eV and Γ. They were interpolated to 4×4×4 wavevectors, with the long-ranged forces of the Born charges. A mode's diffusivity sums its couplings to the others by the heat flux, and we gave that sum's delta function a Gaussian's standard deviation of 1.1 meV, which is four spacings of the lower half of the modes. The modes have Bose–Einstein statistics, and the structure is frozen at every temperature. Anharmonicity, the long free paths of sound waves, any electrons' heat and a film's interfaces are left out.", "known_error": "It usually reads low, and it failed its check on films. For about 55 bulk oxide glasses at room temperature, it gave a median 0.8 of the measured value, and 0.65 to 1.1 for eight in ten. About a quarter of those were measured as diffusivities, which we multiplied by our own heat capacities. For 19 oxide and nitride films the median was 0.8 too, but that range was 0.5 to 1.6, and it predicted the changes between one laboratory's films no better than assuming none. In–Zn and In–Ga–Zn oxides read 0.45 to 0.75, and no oxide of Hf or Zr could be checked. Other temperatures are nearly unchecked, and the cold values can be much lower still, as Si₃N₄'s was at 100 K.", "at_300_k_w_per_m_k": 0.762, "along_x_y_and_z_at_300_k_w_per_m_k": [0.814, 0.785, 0.688], "by_temperature_w_per_m_k": {"100 K": 0.382, "150 K": 0.522, "200 K": 0.629, "250 K": 0.707, "300 K": 0.762, "400 K": 0.832, "500 K": 0.87, "600 K": 0.893}}, "dielectric_response": {"method": "Perturbation theory in r²SCAN+rVV10 by our DFT code, on a shifted 2×2×2 mesh, with the ions' part from the harmonic modes at Γ. One soft mode can dominate that part in a cell.", "known_error": "These weren't themselves checked against measurements. In 356 oxide cells both constants were a median 2% above those of a method in VASP, whose static constant erred by about 25% against measured oxides. That one was 1.6 to 1.8 times too high for five of nine films with much La or Zr, and only 0.4 to 0.6 of the four highest measured constants, those of Nb₂O₅, SrTa₂O₆, LaLuO₃ and a bismuth borate.", "electronic_dielectric_constant": 4.31, "static_dielectric_constant": 18.1, "mean_born_charges_e": {"Hf": 4.99, "O": -2.45, "Te": 4.25}}, "run_times": ["r²SCAN+rVV10 relaxation, perturbation theory with a field and Allen–Feldman sums in our DFT code (99 atoms): 916 s on 16 vCPUs (AMD EPYC)."]}